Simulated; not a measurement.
{"material": "amorphous SiO₂/largely crystalline HfO₂ with an oxide layer of 50% Gd and 50% La", "family": "dipole layers between amorphous silica and largely crystalline hafnia", "design": {"dopant": "La", "codopant": "Gd", "share": 50}, "added_cations_1e14_per_cm2": {"Gd": 3.63, "La": 3.63}, "method": "Learned potentials made this structure. NEP89 quenched the two films, and PET-MAD relaxed them, and then, with every mass set to 25 u, melted the middle of the stack at 5000 K, held it at 3200 K for 4.5 ps, cooled it to 1400 K in 9 ps and then to 100 K, and relaxed it. r²SCAN in VASP at 420 eV (PAW, Γ point, dipole correction) then relaxed it for up to 12 steps, towards 0.12 eV/Å. Atoms tagged 0 stayed where the potentials put them, and those tagged 2 moved as one body. A threshold shift is the vacuum step of a blank, which is the same stack with a layer of HfO₂, less this stack's. The learned potential is poor for open 4f shells, so it melted Y in place of Gd, and only the DFT relaxation tells the two apart. There Gd is trivalent, with its 4f electrons held in the core, so their levels are left out of the gap. Our DFT code has no PAW file of Eu, Gd or Yb with 4f in the core, so VASP calculated these cells. The undoped ones are our DFT code's.", "check_against_measurements": "This method missed its check: for six elements, differences between mean shifts were 0.32 V off, where 0.25 was allowed and predicting no change gives 0.44. That supports a large change's direction, and not its size. The other quantities are unchecked. Measured with Gd alone, in other stacks: about −0.35 V from a cap of unknown dose, though +0.11 V without the gate's silicon overlayer (Caraveo-Frescas et al., Applied Physics Letters, 2012).", "limits": "There is no silicon channel, gate metal or fixed charge, and the layer was put at the interface by hand. The potentials have no explicit long-range electrostatics. PET-MAD's energies favour large dipoles more than r²SCAN's do, so it probably exaggerates differences between layers. The slab's free faces can set its gap. The melt's height is fixed by an assumed volume for each oxide, which the added thickness mostly repeats.", "note": "This is one small glass. Its step scatters from glass to glass by 0.6 to 1.2 V, depending on the layer, so only the mean of many is a prediction. A state's shares are of its weight inside VASP's PAW spheres, and another division would give other shares.", "zero_of_the_shifts": "The blank only adds HfO₂ to HfO₂, which should shift nothing, yet its vacuum step lies 0.26 ± 0.05 V from that of the stack with no layer, for an unknown cause. So the zero of these shifts is unsure by about that much, and those from the blank were mostly more negative than the measured ones.", "threshold_shift_of_all_cells_V": {"mean": -0.617, "standard_error": 0.077, "cells": 128, "mean_from_the_stack_with_no_layer": -0.352}, "r2SCAN": {"vacuum_step_hafnia_less_silica_eV": -1.585, "slab_gap_eV": 4.027, "highest_filled_state_shares": {"O": 0.96, "Si": 0.01, "Hf": 0.0, "La": 0.03, "Gd": 0.01}, "lowest_empty_state_shares": {"O": 0.14, "Si": 0.0, "Hf": 0.85, "La": 0.0, "Gd": 0.0}, "threshold_shift_V": 0.04, "largest_force_left_eV_per_angstrom": 0.344, "dopants": {"Gd": {"effective_coordination_number": 5.75, "oxygen_bond_angstrom": 2.319, "share_of_its_oxygens_on_Si": 0.67, "share_of_its_oxygens_on_Hf": 0.33}, "La": {"effective_coordination_number": 5.79, "oxygen_bond_angstrom": 2.464, "share_of_its_oxygens_on_Si": 0.67, "share_of_its_oxygens_on_Hf": 0.43}}, "Si_O_Si_bridges": 37, "oxygens_on_one_Si": 21, "O_O_bonds": 0}, "structure_from_the_learned_potentials": {"cell_angstrom": [10.5, 10.5, 29.0], "elements": "O Si Si Si O O O Si O O O O O O O Si O O Si Si O O Si O O Si O O Si O Si O Si O Si O O O Si O O O O O Si Si O O O Si O O O O Si O O Si O O O O O Si O Si O Si Si Si O O O O O Hf O Hf O O Hf Hf Hf Hf Hf O O O Hf O O O O Hf O Hf O O O O O O O O O O O O O Hf O Hf Hf O Hf Hf O O O O Hf Hf O O O Hf O O Hf O Hf Hf Hf O O O Hf O O O O Hf O O La O O O La O O La Gd Gd O Gd O La O O Gd O O O", "tags": "11101010011010101100010010001110100001111110111101101010100001010011101011112111111121212122222122121222122212212221111121112221112222112212212111111111111111111111", "positions_angstrom": [[0.467, 1.932, 11.972], [6.252, 9.103, 10.292], [2.758, 5.824, 13.528], [6.634, 8.382, 7.3], [5.791, 1.819, 12.733], [3.826, 2.789, 8.615], [7.536, 8.718, 11.256], [9.465, 2.589, 8.068], [0.504, 2.255, 7.604], [10.048, 0.672, 14.459], [1.518, 8.264, 10.012], [0.215, 10.23, 7.562], [4.968, 8.19, 10.582], [9.564, 5.928, 5.88], [5.838, 0.121, 10.656], [0.152, 10.073, 5.926], [0.461, 4.686, 12.587], [6.431, 2.628, 10.251], [8.408, 1.641, 5.631], [4.251, 2.934, 7.075], [5.741, 6.997, 7.302], [7.145, 10.42, 17.824], [5.97, 5.375, 7.223], [7.142, 5.053, 6.159], [8.28, 6.091, 13.597], [5.689, 0.572, 5.893], [8.088, 7.968, 6.757], [10.138, 7.206, 8.191], [10.234, 1.376, 10.704], [2.626, 5.94, 11.865], [6.249, 4.244, 10.2], [8.391, 1.663, 7.266], [3.59, 3.266, 10.147], [6.766, 9.087, 8.742], [2.854, 0.858, 5.939], [1.548, 0.157, 5.267], [4.211, 0.313, 5.223], [0.976, 0.754, 9.774], [0.587, 7.169, 9.46], [7.229, 4.9, 11.332], [4.652, 4.457, 10.518], [9.682, 9.031, 12.874], [2.098, 3.797, 10.46], [4.683, 4.481, 6.776], [0.144, 9.749, 14.031], [9.571, 3.523, 16.9], [8.521, 2.352, 16.53], [9.443, 2.388, 9.668], [3.076, 2.492, 6.014], [6.112, 9.669, 14.295], [0.497, 5.762, 10.16], [6.43, 4.784, 8.659], [1.736, 9.637, 13.697], [9.149, 4.119, 7.671], [7.714, 4.715, 12.912], [2.651, 0.53, 7.549], [1.605, 6.9, 13.968], [9.586, 7.378, 6.658], [9.504, 0.503, 5.232], [8.792, 3.213, 5.232], [6.974, 1.133, 5.042], [3.941, 1.914, 10.96], [6.045, 9.573, 6.387], [5.545, 1.607, 11.189], [5.433, 1.809, 6.93], [8.686, 4.574, 6.178], [9.019, 0.368, 11.171], [8.401, 9.751, 12.165], [1.371, 4.966, 11.329], [1.196, 0.878, 8.183], [6.902, 8.476, 15.083], [10.424, 8.464, 5.76], [8.462, 2.868, 20.137], [4.939, 2.594, 16.245], [3.111, 2.202, 18.249], [8.521, 6.558, 18.539], [10.165, 1.359, 22.142], [3.125, 3.457, 19.818], [1.615, 2.184, 15.903], [8.933, 4.521, 18.019], [5.049, 0.93, 17.321], [10.297, 3.926, 19.766], [10.245, 9.42, 19.746], [6.759, 9.304, 19.722], [6.665, 5.138, 23.531], [4.565, 4.769, 19.186], [4.916, 9.09, 23.895], [10.006, 0.13, 17.864], [4.916, 7.722, 22.425], [8.555, 6.806, 16.513], [3.16, 3.888, 21.945], [6.664, 6.606, 22.136], [10.168, 3.887, 21.948], [10.164, 5.136, 23.534], [3.163, 1.358, 22.14], [8.4, 1.394, 18.451], [4.912, 3.841, 23.896], [1.417, 9.087, 23.897], [1.832, 4.775, 18.882], [10.164, 6.606, 22.141], [1.442, 6.594, 16.624], [1.417, 3.84, 23.908], [1.414, 1.029, 23.958], [8.414, 1.033, 23.956], [5.036, 7.943, 20.294], [8.411, 6.285, 23.954], [6.672, 3.885, 21.948], [4.916, 1.031, 23.95], [4.874, 2.578, 20.413], [4.915, 2.472, 22.424], [6.672, 9.135, 21.942], [1.549, 1.071, 17.493], [1.414, 7.721, 22.422], [1.414, 6.283, 23.955], [8.415, 7.724, 22.423], [1.323, 6.719, 18.566], [10.102, 8.057, 18.26], [10.426, 8.685, 15.306], [1.608, 10.379, 19.407], [3.248, 7.656, 18.448], [10.165, 10.384, 23.528], [3.245, 9.216, 19.79], [4.886, 10.303, 19.235], [10.179, 5.894, 19.622], [3.166, 6.607, 22.14], [6.667, 10.387, 23.527], [10.167, 9.136, 21.941], [6.794, 7.908, 18.229], [6.436, 3.694, 19.787], [6.892, 5.589, 19.295], [1.414, 2.474, 22.431], [8.417, 2.476, 22.429], [3.164, 10.383, 23.527], [8.42, 3.841, 23.906], [1.315, 2.696, 20.379], [1.405, 7.999, 20.283], [3.164, 5.136, 23.532], [6.668, 1.358, 22.137], [8.483, 0.04, 20.02], [4.916, 6.283, 23.958], [8.418, 9.09, 23.898], [5.161, 6.615, 18.567], [3.164, 9.135, 21.94], [10.486, 2.682, 18.064], [6.864, 2.286, 14.562], [6.501, 2.274, 18.412], [10.245, 4.263, 15.666], [4.971, 6.106, 16.679], [2.722, 8.36, 15.486], [4.096, 6.639, 13.99], [5.814, 0.234, 15.52], [3.176, 3.995, 16.339], [10.139, 6.365, 14.829], [6.209, 6.409, 14.878], [6.35, 4.51, 13.85], [0.316, 2.775, 13.869], [2.618, 4.36, 14.173], [3.204, 8.561, 11.849], [4.736, 9.225, 13.619], [8.403, 7.97, 20.25], [8.6, 9.042, 16.505], [7.359, 10.285, 13.356], [3.164, 10.391, 16.97], [8.6, 3.405, 13.285]]}, "structure_after_r2SCAN": {"cell_angstrom": [10.5, 10.5, 29.0], "elements": "O Si Si Si O O O Si O O O O O O O Si O O Si Si O O Si O O Si O O Si O Si O Si O Si O O O Si O O O O O Si Si O O O Si O O O O Si O O Si O O O O O Si O Si O Si Si Si O O O O O Hf O Hf O O Hf Hf Hf Hf Hf O O O Hf O O O O Hf O Hf O O O O O O O O O O O O O Hf O Hf Hf O Hf Hf O O O O Hf Hf O O O Hf O O Hf O Hf Hf Hf O O O Hf O O O O Hf O O La O O O La O O La Gd Gd O Gd O La O O Gd O O O", "tags": "11101010011010101100010010001110100001111110111101101010100001010011101011112111111121212122222122121222122212212221111121112221112222112212212111111111111111111111", "positions_angstrom": [[0.464, 1.935, 11.96], [6.359, 9.041, 10.322], [2.926, 5.894, 13.188], [6.634, 8.382, 7.3], [5.785, 1.836, 12.732], [3.826, 2.789, 8.615], [7.669, 8.72, 11.275], [9.465, 2.589, 8.068], [0.504, 2.255, 7.604], [10.278, 0.574, 14.5], [1.6, 8.205, 9.931], [0.215, 10.23, 7.562], [5.18, 8.002, 10.613], [9.564, 5.928, 5.88], [5.789, 0.008, 10.747], [0.152, 10.073, 5.926], [0.557, 4.763, 12.549], [6.428, 2.539, 10.215], [8.408, 1.641, 5.631], [4.251, 2.934, 7.075], [5.741, 6.997, 7.302], [7.532, 10.647, 17.628], [5.97, 5.375, 7.223], [7.142, 5.053, 6.159], [8.459, 6.274, 13.23], [5.689, 0.572, 5.893], [8.088, 7.968, 6.757], [10.138, 7.206, 8.191], [10.296, 1.391, 10.655], [2.668, 5.93, 11.557], [6.266, 4.168, 10.161], [8.391, 1.663, 7.266], [3.595, 3.196, 10.158], [6.766, 9.087, 8.742], [2.854, 0.858, 5.939], [1.548, 0.157, 5.267], [4.211, 0.313, 5.223], [1.052, 0.773, 9.771], [0.613, 7.141, 9.419], [7.325, 4.85, 11.188], [4.68, 4.361, 10.556], [9.89, 9.069, 12.823], [2.082, 3.695, 10.431], [4.683, 4.481, 6.776], [0.511, 9.789, 13.854], [9.824, 3.764, 16.69], [8.865, 2.542, 16.24], [9.48, 2.42, 9.669], [3.076, 2.492, 6.014], [6.46, 9.87, 14.302], [0.49, 5.711, 10.065], [6.43, 4.784, 8.659], [2.049, 9.801, 13.371], [9.149, 4.119, 7.671], [7.857, 4.837, 12.749], [2.651, 0.53, 7.549], [1.87, 7.046, 13.67], [9.586, 7.378, 6.658], [9.504, 0.503, 5.232], [8.792, 3.213, 5.232], [6.974, 1.133, 5.042], [3.943, 1.826, 10.941], [6.045, 9.573, 6.387], [5.548, 1.543, 11.197], [5.433, 1.809, 6.93], [8.686, 4.574, 6.178], [9.142, 0.306, 11.024], [8.578, 9.777, 12.117], [1.387, 4.937, 11.211], [1.196, 0.878, 8.183], [7.409, 8.752, 15.007], [10.424, 8.464, 5.76], [8.768, 3.136, 19.876], [5.095, 2.861, 16.067], [3.404, 2.427, 18.042], [8.803, 6.827, 18.222], [10.504, 1.663, 21.817], [3.463, 3.771, 19.53], [1.851, 2.336, 15.734], [9.107, 4.73, 17.782], [5.227, 1.237, 17.172], [10.625, 4.206, 19.495], [10.561, 9.682, 19.497], [7.093, 9.559, 19.407], [7.004, 5.442, 23.206], [4.844, 5.023, 18.674], [5.256, 9.394, 23.57], [10.365, 0.414, 17.686], [5.256, 8.026, 22.1], [9.036, 7.056, 16.279], [3.5, 4.192, 21.62], [7.004, 6.91, 21.811], [10.508, 4.191, 21.623], [10.504, 5.44, 23.208], [3.502, 1.662, 21.814], [8.695, 1.637, 18.229], [5.251, 4.145, 23.57], [1.757, 9.391, 23.572], [2.099, 5.051, 18.692], [10.503, 6.91, 21.815], [1.931, 6.618, 16.397], [1.756, 4.144, 23.582], [1.753, 1.333, 23.632], [8.754, 1.337, 23.631], [5.328, 8.205, 19.957], [8.75, 6.589, 23.629], [7.011, 4.189, 21.622], [5.255, 1.335, 23.624], [5.226, 2.939, 20.104], [5.255, 2.776, 22.099], [7.012, 9.439, 21.616], [1.826, 1.281, 17.352], [1.753, 8.025, 22.097], [1.753, 6.587, 23.629], [8.755, 8.028, 22.098], [1.61, 6.975, 18.296], [10.488, 8.337, 17.984], [11.01, 8.716, 15.125], [1.897, 10.654, 19.267], [3.521, 7.938, 18.13], [10.504, 10.688, 23.203], [3.563, 9.499, 19.439], [5.231, 10.601, 19.028], [10.443, 6.152, 19.293], [3.506, 6.911, 21.815], [7.006, 10.691, 23.202], [10.506, 9.44, 21.616], [7.102, 8.152, 17.952], [6.787, 3.995, 19.437], [7.139, 5.881, 18.957], [1.753, 2.778, 22.106], [8.756, 2.78, 22.104], [3.503, 10.687, 23.201], [8.759, 4.145, 23.581], [1.66, 2.982, 20.087], [1.751, 8.238, 19.996], [3.503, 5.44, 23.206], [7.008, 1.662, 21.812], [8.814, 0.32, 19.794], [5.256, 6.587, 23.632], [8.758, 9.394, 23.573], [5.444, 6.923, 18.194], [3.503, 9.439, 21.615], [10.778, 2.962, 17.84], [6.902, 2.562, 14.469], [6.828, 2.54, 18.1], [10.55, 4.508, 15.492], [5.149, 6.708, 16.252], [3.109, 8.376, 15.34], [4.273, 6.737, 13.433], [6.02, 0.455, 15.444], [3.262, 4.269, 16.131], [10.346, 6.501, 14.451], [6.3, 6.891, 14.316], [6.511, 4.749, 13.724], [0.406, 2.804, 13.861], [2.863, 4.476, 13.926], [3.332, 8.574, 11.673], [5.167, 9.076, 13.76], [8.753, 8.254, 19.937], [9.168, 9.386, 16.221], [7.588, 10.494, 13.237], [3.412, 10.548, 16.928], [8.715, 3.537, 13.214]]}, "run_times": ["melt and quench of 2 cells with the learned potential PET-MAD, 64 runs (164 atoms): 2,233 to 5,214 s each on 4 vCPUs (AMD EPYC, Intel Xeon).", "r²SCAN relaxation in VASP, 128 runs (164 atoms): 1,324 to 6,794 s each on 16 vCPUs (AMD EPYC, Intel Xeon).", "HSE06 single point in VASP, 4 runs (164 atoms): 1,535 to 2,508 s each on 16 vCPUs (AMD EPYC)."]}